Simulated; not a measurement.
{"formula": "Cs3CuMn2Cl9", "space_group": "C2/m", "property": "refractive index and optical absorption", "method": {"name": "r²SCAN+U+rVV10 by independent particles, moved to HSE06's gap, without excitons, local fields, phonons or spin–orbit coupling", "program": "dft", "known_error": "We have no test on magnets, and in our tests on 54 other crystals with direct gaps over 1.2 eV, it missed the refractive index measured below the gap by 3% on average."}, "notes": ["HSE06 can hold up moments and open a false gap in a compound that is really a metal, as many with one d electron or a mixed valence are.", "The onsets share the error of HSE06's gap. In our tests on 44 magnetic insulators of 3d metals, HSE06 missed the measured gap, mostly an edge of absorption, by 0.7 eV on average, and was usually too wide.", "The remaining notes are on the crystal's structure and ground state.", "r²SCAN binds monovalent Cu in halides too weakly against divalent Cu and the metal, by 0.3 to 0.5 eV for each Cu atom in our tests against measurement. So it makes the real CuCl, CuBr and CuI unstable, and halides with less Cu too stable.", "r²SCAN+U+rVV10 can choose the wrong magnetic order, or give one to a crystal that really has none."], "caution": "Some of these results are doubtful; see the notes after them.", "values": {"refractive_index_at_long_wavelengths": 2.03, "electronic_permittivity": 4.14, "refractive_index_at_589_nm": 2.5, "refractive_index_at_589_nm_by_polarisation": {"at 15° from c": 1.86, "at 12° from a": 2.27, "along b": 3.36}, "birefringence_at_long_wavelengths": 0.235, "birefringence_at_589_nm": 1.494, "abbe_number": null, "onset_of_direct_absorption_at_1_per_μm_eV": 1.55, "onset_above_band_gap_eV": 0.0, "onset_of_direct_absorption_at_10_per_μm_eV": 2.05, "direct_absorption_at_589_nm_per_μm": 19, "efficiency_of_an_ideal_solar_cell_0.5_μm_thick_by_direct_absorption_percent": 31.0}, "structure": {"cell": {"a": 12.5, "b": 7.022, "c": 8.732, "beta": 92.18}, "sites": [["Cs", "2a", 0, 0, 0], ["Cs", "4i", 0.3304, 0, 0.666], ["Cu", "2c", 0, 0, 0.5], ["Mn", "4i", 0.3364, 0, 0.1711], ["Cl", "2b", 0, 0.5, 0], ["Cl", "4e", 0.25, 0.25, 0], ["Cl", "4i", 0.1811, 0, 0.3293], ["Cl", "8j", 0.0747, 0.2384, 0.6611]], "relaxed_in": "r²SCAN+U+rVV10 (U = 1.7 eV on Mn)", "starting_structure": "a calculated one from the Alexandria database"}, "ground_state": {"method": "r²SCAN+U+rVV10", "program": "dft", "energy_above_hull_meV_per_atom": 15, "magnetic_order": "antiferromagnetic"}, "notes_on_the_results": {"notes": ["Every transition is moved up by 1.07 eV, which makes the least direct gap 1.55 eV, as in HSE06. That is also its band gap.", "The transition across r²SCAN+U+rVV10's least direct gap is weak: its Kane energy 2|p|²/m is 0.33 eV, as a mean over polarisations. No transition at that point up to 3.0 eV higher has a mean Kane energy of 1 eV.", "Some polarisation reaches 1 per μm at 1.55 eV, and at 1.75 eV all of them do, a spread of 0.20 eV. The first polarisation lies at 32° from c and the last along b, 90° apart.", "Up to 9 eV, the mean ε₂, smoothed by 0.1 eV, has peaks of 3.6 at 2.2 eV, 2.4 at 6.8 eV and 3.4 at 8.9 eV.", "Light of 589 nm lies above the direct gap, so the index there is the real part of a complex one, which we haven't tested and which can change fast with the wavelength. The mean index doesn't rise from 656 nm to 486, where it is 2.27 and 1.71, so it has no Abbe number.", "The mean indices, the absorption, its onsets and the efficiency are from n and k averaged over the three principal polarisations, whose permittivities are the eigenvalues of the complex tensor. The electronic permittivity is the mean of those eigenvalues in the static limit, and so needn't be the mean index squared. At 589 nm the three polarisations have indices of 1.89, 2.25 and 3.36, and coefficients 4πk/λ of 9.4, 9.6 and 37 per μm. The principal polarisations aren't all linear here, so their indices differ from those of linear ones, which give the birefringence. The onsets that are given for single polarisations are for linear ones, which needn't be these. Where the polarisations differ much, a real film or powder can be far from their mean, depending on its grains' size and orientation.", "Sunlight (AM1.5G) offers 27.3 mA/cm² above the band gap of 1.55 eV, of which a film 500 nm thick on a mirror, with no reflection at its front, absorbs 27.0. With only the radiative loss of a perfect absorber with that gap, a film's efficiency would be 31.0%. That is as uncertain as the absorption near the edge.", "The shift exceeds the gap that it corrects, so the strength of the absorption near the edge is uncertain. Where that absorption is strong, the index is uncertain too, even at long wavelengths. In a magnet one shift for all transitions is crude, and those within an ion's own shell, which colour many such crystals, are missing.", "The remaining notes are on the crystal's structure and ground state.", "The crystal's relaxation began in space group P-3m1 with 15 atoms in the primitive cell, and didn't keep that symmetry.", "Against the structure on which the magnetic orders were first compared, the lowest one's relaxation strains the crystal by up to 3.1% and shifts atoms by up to 0.21 Å.", "The crystal has moments on Cu, which has no U, and in our tests on such compounds the gap in r²SCAN+U+rVV10 was typically a third of HSE06's."]}, "run_times": {"this_property": ["HSE06 single point with band energies (30 atoms, 12 k-points, bands at 6 k-points, spin-polarised): 1.9 min on 32 vCPUs (Intel Xeon).", "r²SCAN+U+rVV10 single point with independent-particle optics (30 atoms, 144 k-points, 297 bands, k·p interpolation between the k-points, spin-polarised): 12 min on 16 vCPUs (Intel Xeon).", "r²SCAN+U+rVV10 single point with independent-particle optics (30 atoms, 144 k-points, 1 k-point for the optics, 58 empty bands, spin-polarised): 2.0 min on 16 vCPUs (Intel Xeon).", "Together these used 4.8 vCPU-hours."]}}